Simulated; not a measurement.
{"step": "BH3* → BH2* + H*", "face": "Co(0001)", "about": "Part of a network of reactions for the thermal atomic layer deposition of Co on itself. The slab was cut from the crystal at rev-vdW-DF2's lattice (a = 2.478, c = 4.003 Å), and is 6.0 Å thick, with its lowest 50% of atoms held. It's a magnet in rev-vdW-DF2, with up to 1.7 μB on an atom, and the learned potentials that proposed its structures take no spin. In rev-vdW-DF2's tests of this slab with Cl, CO and an adatom, a finer k-mesh than the energies' moved an energy of adsorption by up to 0.02 eV (1.2%), a wider cell (where the site was the same) by 0.01 eV (0.7%), and more held layers by 0.02 eV (0.9%), where the percentages are of those energies' mean size. r²SCAN+rVV10 makes the clean slab a stronger magnet than rev-vdW-DF2 does (1.80 μB an atom against 1.67), and can stand apart on it: counted from CH₄ and H₂, it puts a C atom 0.67 eV higher, against at most 0.13 on the pure metals without spin.", "method": "Plane-wave PAW DFT in our DFT code. rev-vdW-DF2 made the structures and vibrations, from starts that learned potentials proposed, and r²SCAN+rVV10, optB88-vdW and RPBE are single points on those structures. optB88-vdW is close kin to rev-vdW-DF2, so their agreement shows little, and RPBE has no dispersion, so it binds large fragments too weakly. A star marks what is adsorbed. Each fragment is alone in its cell on a clean face, where a film that grows is crowded and rough. Energies are electronic, with no zero-point energy unless they say so. The slab is Co64, with its lowest 32 atoms held, in a cell of 0.85 nm² by 22.5 Å, with a dipole correction. Its k-mesh is 2×2 shifted for structures and 3×3 shifted for energies, which are extrapolated from a Gaussian smearing of 0.2 eV. Each energy had a search for lower electronic states. rev-vdW-DF2's also tested for a magnet, and the other methods have spin only where it found one. Wavenumbers are with the slab held still, so by the reduced mass the stretch of a bond to one of its atoms is too low, by up to about half where that atom is much the lighter. Reactants and products are each at their lowest found, and apart, from runs that aren't among those timed here. Free molecules and solids were relaxed in rev-vdW-DF2 too, in cells and meshes of their own, and each method has one cutoff for them and the slab. Atoms count as bonded within 1.22 times the sum of their covalent radii plus 0.1 Å, and hollows of different stacking aren't told apart.", "search": "The learned potential PET-MAD began 18 scans and 40 guesses with the bonds half made, and refined the lowest, which it also tried at 24 other places. Another learned potential climbed from 32 copies of the lowest tops. DFT tried 4 of the lowest paths, and a lower one may exist. Moves between sites and conformers are taken to be faster than the step. One calculator jumped between all these structures, which is the likely cause of any warning on its trajectory's energy.", "known_errors": ["Against 15 barriers of small molecules on Ru, Rh, Ir and NiAl, derived from measurements (three are those of functionals that match molecular beams, one of them RPBE), the mean absolute error was 0.41 eV (46% of the mean size) in rev-vdW-DF2, 0.50 (55%) in r²SCAN+rVV10, 0.35 (39%) in optB88-vdW and 0.16 (18%) in RPBE. On average rev-vdW-DF2 put the 7 from the gas 0.56 eV (77%) too low, the 5 splittings on the surface 0.29 eV (31%) too low and the 3 recombinations 0.28 eV (22%) too high. In rev-vdW-DF2, 29 differences between them of over 0.2 eV (0.87 on average) were 58% off, and 86% had the right sign. So rev-vdW-DF2 missed our pass mark (0.2 eV and 25%, with differences under 50% off and 85% right in sign). RPBE met it. Trends between faces are barely tested. No measured case had a halogen, a precursor or a large ligand, or was on Mo or a silicide.", "A random 162 steps were searched again on PET-MAD alone, about three times as hard and from another seed. In rev-vdW-DF2 its top was over 0.1 eV lower (about 14% of a typical barrier) in 24, and that much higher in 11. Only 10 of the lower ones were converged saddles that lead to the products, and those were at most 0.5 eV lower.", "As a test of the program alone, VASP made r²SCAN+rVV10 single points on the same structures for 1099 steps of smaller fragments without spin. Its barriers differed from our DFT code's by a mean 0.004 eV (0.6% of their mean size), and by at most 0.03."], "outcome": "The top is a saddle that was converged on DFT's forces, with a negative curvature along its mode. DFT relaxations from its two sides gave the structures before and after it. Those could stop at 0.05 eV/Å, so either may be a shelf and no true minimum.", "top_above_the_reactants_eV": {"rev-vdW-DF2": 0.33, "r²SCAN+rVV10": 0.33, "optB88-vdW": 0.34, "RPBE": 0.28, "range": "0.06 eV, 19% of their mean size (0.01 eV without RPBE)"}, "top_above_the_free_molecule_eV": {"rev-vdW-DF2": -2.01, "r²SCAN+rVV10": -2.11, "optB88-vdW": -1.8, "RPBE": -1.38, "range": "0.73 eV, 40% of their mean size (0.31 eV without RPBE)", "signs": "agree"}, "reaction_energy_eV": {"rev-vdW-DF2": 0.05, "r²SCAN+rVV10": 0.15, "optB88-vdW": 0.06, "RPBE": 0.02, "range": "0.13 eV, of values near zero (0.10 eV without RPBE)", "signs": "too near zero to tell"}, "rates": {"about": "By transition-state theory, at kT/h over the highest in free energy of the top and the two sides, with no tunnelling, diffusion or count of equivalent paths. Where two fragments meet, a constant is per site, and is to be multiplied by both coverages. The adsorbate's atoms vibrate harmonically on a rigid slab, with imaginary modes and those under 50 cm⁻¹ raised to that, which understates the entropy of what is loosely bound.", "°C": [200, 300, 400], "forward": {"rev-vdW-DF2_zero_point_change_to_the_top_eV": -0.09, "rev-vdW-DF2_prefactor_over_the_top_at_300_°C_per_s": "2.3e+13", "log10_rate_constant_per_s": {"rev-vdW-DF2": [10.7, 11.3, 11.7], "r²SCAN+rVV10": [10.7, 11.3, 11.7], "optB88-vdW": [10.6, 11.1, 11.5], "RPBE": [11.3, 11.7, 12.0], "range": [0.7, 0.6, 0.5], "range_without_RPBE": [0.1, 0.2, 0.2]}}, "backward": {"rev-vdW-DF2_zero_point_change_to_the_top_eV": -0.02, "rev-vdW-DF2_prefactor_over_the_top_at_300_°C_per_s": "8.7e+12", "log10_rate_constant_per_s": {"rev-vdW-DF2": [10.2, 10.7, 11.1], "r²SCAN+rVV10": [11.3, 11.6, 11.8], "optB88-vdW": [10.1, 10.7, 11.0], "RPBE": [10.4, 10.9, 11.2], "range": [1.2, 0.9, 0.8], "range_without_RPBE": [1.2, 0.9, 0.8]}}, "from_the_gas": {"about": "Of an ideal gas that is trapped at every collision, and then either leaves or takes this step, on 15 sites a nm².", "collisions_per_site_and_s_at_10_Pa": [22000.0, 20000.0, 18000.0], "log10_chance_per_collision": {"rev-vdW-DF2": [0.0, 0.0, 0.0], "r²SCAN+rVV10": [0.0, 0.0, 0.0], "optB88-vdW": [0.0, 0.0, 0.0], "RPBE": [0.0, 0.0, 0.0], "range": [0.0, 0.0, 0.0], "range_without_RPBE": [0.0, 0.0, 0.0]}}}, "in_rev-vdW-DF2": {"apart": {"BH3*": "B to 3 Co; H to 1 Co (×3)", "BH2*": "B to 3 Co; H to 1 Co", "H*": "H to 3 Co"}, "along_the_path": {"before": {"eV_against_the_top_on_the_structures_mesh": -0.29, "parting_B1–H3_Å": 1.27, "bonded": "B to 3 Co; H to 1 Co (×3)"}, "top": {"eV_against_the_top_on_the_structures_mesh": 0.0, "parting_B1–H3_Å": 1.72, "bonded": "B to 3 Co; H to 1 Co (×2)"}, "after": {"eV_against_the_top_on_the_structures_mesh": -0.21, "parting_B1–H3_Å": 2.65, "bonded": "B to 3 Co; H to 3 Co; H to 1 Co"}}, "at_the_top": {"bonds_to_the_slab_Å": {"B1–Co(s)": [2.0, 2.01, 2.23], "H3–Co(s)": [1.58], "H4–Co(s)": [1.62]}, "own_bonds_Å": {"B1–H2": 1.2, "B1–H4": 1.34}, "bader_charge_e": -0.36, "bader_charges_e": {"B1": 0.81, "H2": -0.54, "H3": -0.22, "H4": -0.41}, "work_function_eV": {"clean": 5.21, "with_it": 5.14}, "d_band_centre_of_the_bonded_atoms_when_clean_eV": -1.39, "moment_of_the_cell_μB": {"clean": 106.89, "with_it": 105.51}, "largest_move_of_a_slab_atom_Å": 0.06, "wavenumbers_cm-1": "637i 177 304 371 510 562 610 754 1372 1586 1704 2527", "structure_Å": "B1 0.00 0.00 1.51; H2 0.45 -0.06 2.63; H3 -0.66 -1.58 1.30; H4 -1.08 0.77 1.65; Co(s) 1.46 0.83 0.04; Co(s) 0.23 -1.31 0.03; Co(s) -1.03 0.89 0.04"}}, "notes": ["No barrier was sought between the gas and its adsorbed state."], "run_times": ["a search for a fragment's poses with the learned potential PET-MAD (68 atoms): 97 s on 16 vCPUs (AMD EPYC).", "a search for a step's saddles with the learned potential PET-MAD (68 atoms): 361 s on 16 vCPUs (Intel Xeon).", "rev-vdW-DF2 search for a saddle and its ends in our DFT code, with the learned potential PET-MAD choosing the steps, 2 runs (68 atoms): 782 to 3,069 s each on 16 vCPUs (AMD EPYC, Intel Xeon).", "rev-vdW-DF2 relaxation of a slab in our DFT code (64 atoms): 82 s on 16 vCPUs (Intel Xeon).", "rev-vdW-DF2 single point on a slab in our DFT code, with a search for lower electronic states, 3 runs (64 to 68 atoms): 138 to 323 s each on 16 vCPUs (Intel Xeon).", "r²SCAN+rVV10 single point on a slab in our DFT code, with a search for lower electronic states, 2 runs (64 to 68 atoms): 241 to 266 s each on 16 vCPUs (AMD EPYC).", "optB88-vdW single point on a slab in our DFT code, with a search for lower electronic states, 2 runs (64 to 68 atoms): 187 to 277 s each on 16 vCPUs (AMD EPYC, Intel Xeon).", "RPBE single point on a slab in our DFT code, with a search for lower electronic states, 2 runs (64 to 68 atoms): 124 to 391 s each on 16 vCPUs (AMD EPYC, Intel Xeon).", "searches for saddles and their ends with a learned potential, and not DFT (68 atoms): 12 s on one shared H100.", "rev-vdW-DF2 force constants of an adsorbate by finite differences in our DFT code (68 atoms): 327 s on 16 vCPUs (AMD EPYC)."]}